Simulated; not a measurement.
{"formula": "NaTlF2", "space_group": "P4/nmm", "property": "band gap", "method": {"name": "HSE06, without phonons or spin–orbit coupling, but for the values that name the coupling", "program": "dft", "known_error": "In our tests on ten halides of Tl or Pb, HSE06 without spin–orbit coupling missed the measured gap by 0.3 eV on average, either way."}, "notes": ["HSE06's band edges were sought on its k-mesh, at points where the ground state's bands lie at or near their edges, and where its own levels pointed to a narrower gap. So a place that symmetry doesn't fix is usually taken from those bands, and is only rough.", "The change that spin–orbit coupling makes to the gap is from HSE06 made self-consistent with it.", "In our tests on five halides of Tl or Pb, HSE06's gap with the coupling was 0.4 to 1.0 eV narrower than the measured one.", "Coordinates of k are in the reciprocal axes of the conventional cell."], "values": {"band_gap_eV": 3.95, "gap_type": "indirect", "valence_top_at": "near k = (0.4, 0, 0)", "conduction_bottom_at": "Γ", "least_direct_gap_eV": 4.0, "least_direct_gap_at": "near k = (0.42, 0, 0.48)", "band_gap_with_spin_orbit_eV": 3.8, "gap_type_with_spin_orbit": "indirect, but nearly direct", "least_direct_gap_with_spin_orbit_eV": 3.82}, "structure": {"origin_choice": 2, "cell": {"a": 3.503, "c": 10.799}, "sites": [["Na", "2c", 0.25, 0.25, 0.0977], ["Tl", "2c", 0.25, 0.25, 0.6388], ["F", "2c", 0.25, 0.25, 0.295], ["F", "2c", 0.25, 0.25, 0.8911]], "relaxed_in": "r²SCAN+rVV10", "starting_structure": "a calculated one from the Alexandria database"}, "ground_state": {"method": "r²SCAN+rVV10", "program": "dft", "energy_above_hull_meV_per_atom": 62, "band_gap_eV": 3.33, "band_gap_with_spin_orbit_eV": 3.2, "magnetic_order": "none"}, "notes_on_the_results": {"notes": ["The remaining notes are on the crystal's structure and ground state.", "The crystal's relaxation began in space group Pmn2_1 with 8 atoms in the primitive cell, and ended within 0.03 Å of the higher symmetry of space group P4/nmm."]}, "run_times": {"this_property": ["HSE06 single point with band energies, 2 runs (8 atoms, 36 k-points): 15 s (bands at 3 k-points) and 16 s (bands at 9 k-points) on 16 vCPUs (Intel Xeon).", "HSE06+SOC single point with band energies (8 atoms, 36 k-points, bands at 3 k-points): 67 s on 16 vCPUs (Intel Xeon).", "Together these used 26 vCPU-minutes."]}}